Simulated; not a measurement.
{"title": "The binding of Ta–C pairs in Ru", "host": {"structure": "hexagonal close-packed", "space_group": "P6_3/mmc (194)", "sites_in_the_supercell": 96, "its_shortest_side_Å": 10.8}, "method": "Plane-wave PAW DFT in VASP 6.6.1, at 0 K and with no zero-point energy, in one periodic supercell of the ideal crystal. The learned potential PET-MAD proposed starts, and r²SCAN relaxed them. PBEsol and RPBE are single points on those structures, scaled to each one's own volume, and might themselves prefer others. All three share r²SCAN's corrections for a denser k-mesh and for elastic images. Relaxations were at a fixed lattice, at 420 eV on a 3×3×2 shifted mesh. The pairs' began shaken, and any symmetry that they nearly ended with was then made exact. The guests' values are from final single points at 500 eV, on a 4×4×4 shifted mesh, with Gaussian smearing of 0.2 eV extrapolated to none. The denser mesh is 6×6×6 shifted, with r²SCAN's density held, so VASP warns of its stress and forces, which aren't used. The ratios of the host's axes are r²SCAN's in our DFT code, another code. The potential relaxed 35 placings of the pair, and r²SCAN 4 of those: the nearest few, and the potential's lowest. So a lower form, or a bound one further apart, can have been missed. Of the forms that the potential's lowest led to, 1 lay over 0.12 eV above r²SCAN's lowest at the relaxations' settings, and went no further. Sites are compared without the correction for images, with a replaced atom going to the bulk. Alone, Ta was first relaxed without spin, and then given a starting moment in the final point. No lone moment over 0.15 μB lasted, and the pairs ran without spin. A run with spin began with a few cycles of PBEsol+U, which aren't meant to converge, so that its moments started full. No value has a U.", "definitions": "A binding energy is the total energy of the two lone guests' cells, less that of the pair's cell and the perfect one, so it's positive where they attract. It's corrected for each cell's elastic energy with its periodic images, by point dipoles in an anisotropic continuum, from r²SCAN's stresses and stiffness in all three methods. Each guest is on the site that r²SCAN found lowest for it alone, of those listed as tried, and may shift in a pair. Only the lowest place of each sort is given, and another, such as a second kind of void, can lie within 0.03 eV. The host lacks only the atoms that the guests replace. No further vacancy, antisite or third guest takes part, and nothing precipitates, though any of those may lie far lower. Spins are collinear, with no spin–orbit coupling. A relaxation volume is that by which the free crystal would swell, and a moment is that in the atom's own sphere. A guest's neighbours are the host's atoms up to 0.35 Å beyond its nearest. A lone guest's offset of under 0.1 Å from its site may only be left from a shaken start.", "lab_check": "Pairs of a substitutional and an interstitial guest missed our mark against measurements. For O with Ti, V and Ta in Nb, r²SCAN binds too weakly by 0.19, 0.14 and 0.24 eV (27, 25 and 80%), so its mean error is 37% of their mean binding, where the mark was 30%. The signs and the order are right. Those measurements (Lauf and Altstetter, Acta Metall. 27, 1979) rest on a model of trapping in alloys of a few per cent. No other host, and no interstitial but O, was checked.", "known_errors": "The cell's size is probably the largest error. Going from 108 to 256 atoms moved r²SCAN's binding energy of the closest pair by 0.004 eV (2%) for Al–Al in Cu and 0.005 (10%) for Cu–Cu in Al, but by 0.08 (48%) for Ti–O in Al, whose greatest fell by 0.06 (60%). So one of under about 0.1 eV may be the cell's, even where the methods agree. Relaxing at the coarser settings can leave 0.02 eV, which is 20% of a weak binding of 0.1 eV. In five cases, denser meshes moved r²SCAN's by up to 0.024 eV (at most 14% of a case's largest), and the other two methods', with the shared correction, by up to 0.04 (at most 42%). In two, a higher cutoff with harder datasets moved them by up to 0.008 eV (5%). Those tests moved a lone guest's relaxation volume by up to 1.3 Å³ (20%). A harder search with the same potential, from another seed, found no lower pair in 6 of 6 cases. All these tests were in Al or Cu, but for one of the self-consistent mesh in Mo. Halving the smearing moves a binding energy by 0.005 eV on average (5% of a weak one), and by up to 0.025. No second code has repeated these values.", "host's_volume_per_atom_Å³": {"r²SCAN": 13.56, "PBEsol": 13.33, "RPBE": 13.97}, "lone_guests_in_r²SCAN": {"Ta": {"site": "in place of Ru", "neighbours_Å": "6 Ru at 2.68, 6 Ru at 2.74", "off_its_site_Å": 0.0, "Bader_charge": 1.36, "moment_μB": 0.0, "relaxation_volume_Å³": 4.1, "principal_elastic_dipoles_eV": [8.0, 8.0, 10.4]}, "C": {"site": "between the sites", "other_sites_tried_eV_above_it": {"off-centre in a vacancy of Ru": 1.87}, "neighbours_Å": "6 Ru at 2.00", "Bader_charge": -0.84, "relaxation_volume_Å³": 8.0, "principal_elastic_dipoles_eV": [16.3, 16.3, 17.9]}}, "pairs": [{"distance_Å": 2.12, "binding_energy_eV": {"r²SCAN": 0.245, "PBEsol": 0.231, "RPBE": 0.218}, "of_which_the_corrections_eV": {"for_images": 0.029, "to_the_densest_mesh": -0.042}, "r²SCAN": {"shared_neighbours": 4, "change_in_relaxation_volume_Å³": -0.2, "host's_largest_move_Å": 0.14, "Ta": {"neighbours_Å": "1 Ru at 2.59, 4 Ru at 2.66, 1 Ru at 2.69, 2 Ru at 2.75, 2 Ru at 2.82, 2 Ru at 2.89", "off_its_site_Å": 0.13, "Bader_charge": 1.45}, "C": {"neighbours_Å": "1 Ru at 1.94, 2 Ru at 2.00, 2 Ru at 2.01", "Bader_charge": -0.98}}}, {"distance_Å": 3.6, "binding_energy_eV": {"r²SCAN": 0.095, "PBEsol": 0.092, "RPBE": 0.085}, "of_which_the_corrections_eV": {"for_images": 0.031, "to_the_densest_mesh": -0.026}, "r²SCAN": {"shared_neighbours": 2, "change_in_relaxation_volume_Å³": 0.0, "host's_largest_move_Å": 0.12, "Ta": {"neighbours_Å": "1 Ru at 2.66, 4 Ru at 2.68, 1 Ru at 2.69, 2 Ru at 2.73, 2 Ru at 2.75, 2 Ru at 2.76", "off_its_site_Å": 0.02, "Bader_charge": 1.36}, "C": {"neighbours_Å": "2 Ru at 1.99, 3 Ru at 2.00, 1 Ru at 2.01", "Bader_charge": -0.84}}}, {"distance_Å": 4.55, "binding_energy_eV": {"r²SCAN": -0.002, "PBEsol": -0.001, "RPBE": -0.003}, "of_which_the_corrections_eV": {"for_images": 0.029, "to_the_densest_mesh": -0.033}, "r²SCAN": {"shared_neighbours": 1, "change_in_relaxation_volume_Å³": 0.0, "host's_largest_move_Å": 0.13, "Ta": {"neighbours_Å": "1 Ru at 2.62, 2 Ru at 2.65, 1 Ru at 2.66, 2 Ru at 2.70, 2 Ru at 2.73, 2 Ru at 2.74, 2 Ru at 2.75", "off_its_site_Å": 0.04, "Bader_charge": 1.35}, "C": {"neighbours_Å": "3 Ru at 1.99, 1 Ru at 2.00, 2 Ru at 2.01", "Bader_charge": -0.83}}}], "greatest_binding_energy_of_these_eV": {"r²SCAN": 0.245, "PBEsol": 0.231, "RPBE": 0.218}, "the_methods'_agreement": {"the_closest_form": "attracts in r²SCAN, PBEsol and RPBE", "each_method's_lowest_form": "attracts in r²SCAN, PBEsol and RPBE", "methods_that_prefer_another_form_than_r²SCAN's_by_over_0.02_eV": "none"}, "pairing_constant": {"about": "The number of pairs over the product of the lone guests' numbers, all three counted per host atom, in a dilute solution at equilibrium. It's summed over the listed forms that bind, each by its number of orientations, and has no vibrational or magnetic entropy, so it's good only to an order of magnitude at best. It's less sure where a lone guest rattles on its site, as F does in Cu, whose 24 orientations could as well count as one. The guests may not move fast enough to reach it.", "log10_at_100_°C": {"r²SCAN": 4.1, "PBEsol": 3.9, "RPBE": 3.7}, "log10_at_400_°C": {"r²SCAN": 2.6, "PBEsol": 2.5, "RPBE": 2.5}}, "atoms_near_r²SCAN's_lowest_pair_Å": "Ta 0.00 0.00 0.00; C 0.00 -1.73 -1.21; Ru 0.00 -3.37 -2.26; Ru 1.46 -0.85 -2.26; Ru -1.46 -0.85 -2.26; Ru 1.44 -2.51 -0.04; Ru -1.44 -2.51 -0.04; Ru 0.00 1.50 2.11; Ru -1.38 2.27 -0.07; Ru 1.38 2.27 -0.07; Ru 1.38 -0.89 2.10; Ru -1.38 -0.89 2.10; Ru 0.00 1.49 -2.24; Ru 2.75 -0.09 -0.06; Ru -2.75 -0.09 -0.06; Ru 2.74 -3.26 -2.23; Ru -2.74 -3.26 -2.23; Ru 0.00 -4.83 -0.05", "doubts": ["Some of these results are doubtful; see the notes after them."], "notes_on_the_results": {"doubts": ["At 4.55 Å, the correction to the densest mesh is over half the size of r²SCAN's binding energy, and a denser one could change it again. The methods share that correction, so their agreement doesn't test it."]}, "run_times": ["a reference's energy against its size, by r²SCAN in VASP (2 atoms): 155 s on 32 vCPUs (AMD EPYC).", "a reference's energy against its size, by PBEsol in VASP (2 atoms): 89 s on 32 vCPUs (AMD EPYC).", "a reference's energy against its size, by RPBE in VASP (2 atoms): 108 s on 32 vCPUs (AMD EPYC).", "a relaxation by r²SCAN at the quick settings, in VASP, 11 runs (96 to 97 atoms): 1,445 to 8,037 s each on 32 vCPUs (AMD EPYC, Intel Xeon).", "the strained host, for its stiffness, by r²SCAN in VASP, 6 runs (2 atoms): 556 to 1,048 s each on 32 vCPUs (AMD EPYC).", "tests of the perfect cell for a distortion and a moment, by r²SCAN in VASP (96 atoms): 9,716 s on 32 vCPUs (AMD EPYC).", "a single point by r²SCAN at the final settings, and on a denser mesh with its density held, in VASP, 7 runs (96 to 97 atoms): 3,997 to 15,066 s each on 32 vCPUs (AMD EPYC, Intel Xeon).", "a search with the learned potential PET-MAD, 6 runs: 32 to 107 s each on 8 vCPUs (AMD EPYC, Intel Xeon).", "a single point by PBEsol at the final settings, in VASP, 6 runs (96 to 97 atoms): 826 to 2,271 s each on 32 vCPUs (AMD EPYC, Intel Xeon).", "a single point by RPBE at the final settings, in VASP, 6 runs (96 to 97 atoms): 623 to 3,456 s each on 32 vCPUs (AMD EPYC, Intel Xeon)."]}